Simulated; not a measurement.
{"formula": "NiIrGa", "space_group": "Cm", "property": "Mössbauer parameters", "of": {"nucleus": "193Ir"}, "method": {"name": "r²SCAN", "program": "dft", "known_error": "These runs use the DFT code's usual PAW data, as the ground state did."}, "notes": ["The hyperfine field rests on the calculated magnetic order, leaves out its orbital and dipolar parts, which can be as large, and isn't given as a value. It has hardly been tested at this nucleus, and may be several times off.", "Spin–orbit coupling is left out, which can move the gradients at and beside Ir. In our tests it moved some heavy elements' by next to nothing, and Bi's in Bi₂Se₃ by over half.", "The gradients are those of the magnetic state, whose order, uneven filling of the orbitals or slight distortion can give a site a gradient or an asymmetry that the structure's symmetry forbids.", "The remaining notes are on the crystal's structure and ground state.", "r²SCAN can give a metal moments that are too large, or that the real one lacks, and can choose the wrong order."], "structure": {"cell": {"a": 7.732, "b": 3.908, "c": 5.193, "beta": 100.05}, "sites": [["Ni", "2a", 0, 0, 0], ["Ni", "2a", 0.3255, 0, 0.1586], ["Ir", "2a", 0.3437, 0, 0.6726], ["Ir", "2a", 0.6521, 0, 0.3326], ["Ga", "2a", 0.6758, 0, 0.8562], ["Ga", "2a", 0.9895, 0, 0.4793]], "relaxed_in": "r²SCAN", "starting_structure": "a calculated one from the Alexandria database"}, "values": {"sites": {"Ir1": {"isomer_shift_mm_per_s": -0.64, "quadrupole_splitting_mm_per_s": 2.17, "Vzz_1e21_V_per_m2": 12.9, "asymmetry": 0.76, "Vzz_axis": "at 52° to its shortest bond (to Ga)", "contact_hyperfine_field_T": null}, "Ir2": {"isomer_shift_mm_per_s": -0.46, "quadrupole_splitting_mm_per_s": 1.83, "Vzz_1e21_V_per_m2": 11.4, "asymmetry": 0.47, "Vzz_axis": "at 43° to its shortest bond (to Ga)", "contact_hyperfine_field_T": null}}, "mean_isomer_shift_mm_per_s": -0.55}, "ground_state": {"method": "r²SCAN", "program": "dft", "energy_above_hull_meV_per_atom": 23, "magnetic_order": "ferromagnetic"}, "notes_on_the_results": {"notes": ["The parameters are for atoms at rest. Velocities are for the γ ray of 73 keV. The splitting has the sign of eQVzz, for the ground level's tabulated quadrupole moment Q of +751 mb (Stone, IAEA, INDC(NDS)-0833, 2021). A site's number counts its element's sites in the structure's order.", "At Ir1 the calculation gives a contact hyperfine field of −11.3 T, counted as positive along the crystal's net spin moment.", "At Ir2 the calculation gives a contact hyperfine field of −19.6 T, counted as positive along the crystal's net spin moment.", "By Löwdin's projections in the DFT code, Ir1's d orbitals hold 8.15 electrons, and dxy + dx²−y² − (dxz + dyz)/2 − dz² is −0.04, with z along the axis of Vzz; Ir2's d orbitals hold 8.14 electrons, and dxy + dx²−y² − (dxz + dyz)/2 − dz² is −0.02, with z along the axis of Vzz. These counts move charge from anions to cations, so they compare only between sites with like neighbours, and to about 0.03 electron. A positive imbalance makes Vzz more positive, but uneven p orbitals, which aren't counted, often outweigh it.", "The isomer shift is against Ir metal, from the density at the nucleus by a straight line that is fitted to the measured shifts of 7 sites. So few sites make the known error itself unsure, and five of them are complex ions, which we calculated in salts of our own choice.", "The remaining notes are on the crystal's structure and ground state.", "Another structure of this formula, one from Alexandria in space group C2/m, lies 6 meV per atom below the crystal."]}, "run_times": {"this_property": ["r²SCAN single point with electric field gradients (6 atoms, 5,808 k-points, spin-polarised): 4.5 min on 16 vCPUs (Intel Xeon).", "r²SCAN single point with electric field gradients on a coarser k-mesh as a check (6 atoms, 2,592 k-points, spin-polarised): 2.4 min on 16 vCPUs (Intel Xeon).", "r²SCAN single point (6 atoms, 1,568 k-points, spin-polarised): 2.4 min on 16 vCPUs (Intel Xeon).", "Together these used 2.5 vCPU-hours."]}}